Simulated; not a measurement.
{"property": "capture of carriers at a defect's level", "host": "germanium", "formula": "Ge", "space_group": "Fd-3m", "defect": "Bi on a site of Ge next to a vacancy of Ge", "symbol": "Bi_Ge–v_Ge", "level": "(0/-1)", "series": ["Capture at the levels of Bi_Ge–v_Ge in germanium", "Capture at the (0/-1) level of Bi_Ge in germanium, alone and with a neighbouring defect", "Capture at the (0/-1) level of v_Ge in germanium, alone and with a neighbouring defect"], "method": "Every value is calculated by DFT, and not measured, in our plane-wave PAW DFT code. Each is under its method's name: the screened hybrid HSE06; DD-r²SCAN, which is r²SCAN with a share of 1/ε∞ = 0.065 of unscreened exact exchange; the middle-range hybrid HISS; or plain r²SCAN, whose gap is too narrow. The cell has 216 sites, on the measured lattice (at 298 K, doi:10.1107/S0021889875010965), with a shifted 2×2×2 k-mesh and smooth cutoffs centred on 360 eV (HSE06 and HISS) and 390 eV (DD-r²SCAN and r²SCAN). The defect's runs and the band edges take large frozen cores for Ge. Each charge's start came from a search of many sites, shapes and spins in r²SCAN and HSE06, on an earlier build. HSE06 relaxed those starts. To find two states that a downhill path joins, one charge's structure is then given the other charge and relaxed. Each method relaxed both states at those spins, and followed each along the line through the minima, with closed shells kept unpolarised. Lower electronic states were searched for at both minima's structures, and not at the other points. The points take a looser SCF tolerance than the default, which moved a test's energy by under 0.2 meV. Where the carrier leaves its orbital on the defect, the difference of the two curves is extended as a straight line. Levels have Kumagai and Oba's correction (Phys. Rev. B 89, 195205), and count from that method's own band edges. Cross-sections follow Alkauskas, Yan and Van de Walle (Phys. Rev. B 90, 075202), on each method's anharmonic curves. All take HSE06's electron–phonon coupling with the bands within 26 meV of the edge, uncorrected for the cell's charge, and a point charge's Sommerfeld factor at HSE06's harmonic mean mass. That analysis is by our own code. There is no spin–orbit coupling, dispersion term, vibrational entropy or narrowing of the gap by vibrations.", "lab_check": {"result": "This kind missed most of the marks that were set before it was compared with measurements. Only its levels passed. The figures are HSE06's, mostly for Si, Ge and GaN, and no gate oxide or silicon nitride was checked.", "levels": "Passed in HSE06 and DD-r²SCAN, and missed in the other two. 55 of 57 were found, and missed by 0.13 eV on average (10% of the gap), and by up to 0.67. DD-r²SCAN's missed by 0.13, HISS's by 0.18 and r²SCAN's by 0.28. Differences within a host missed by 0.14 eV, which is 90% of their mean size, though those over 0.2 eV had the right sign in 93% of pairs. The only three in oxides (Ga₂O₃ and ZnO) were all about 0.4 eV too shallow (34 to 71% of their depth). HSE06's gaps of GaN and AlN are 8% too narrow, and the other hybrids' 5 to 16% too wide. Oxides' gaps may be further off.", "relaxation_energies": "Missed. 20 were too large by 0.17 eV on average (53% of the measured mean), as an offset and not a factor, and the other hybrids' were larger still. In GaN about 0.07 eV of that comes from how the measured ones are defined. Changes within a host were good to 28%, and those over 0.1 eV had the right sign in 96% of pairs. Ten phonon energies were 37% too low, largely as they leave out the ions beyond the cell.", "light": "Missed. All 16 energies were too low, by 0.45 eV on average (17%; DD-r²SCAN's missed by 12% and HISS's by 11%) and by up to 1.3 in ZnO, though changes over 0.2 eV within a host all had the right sign. Ten widths in GaN were within 11% on average, but their order was unreliable.", "cross_sections": "Missed badly. 30 of 44 got a value. The 16 that release under three times their relaxation energy were off by a median factor of 10, and by up to 10⁵. The other 14 were off by a median factor of about 6,000, and by up to 10¹⁰ or more, nearly all too low, as were all 7 at attractive centres.", "barriers": "Missed. The cross-sections' own had a value for only 11, which missed by 0.02 eV on average, or as much as their size. Of the 16 classical barriers on the curves, 8 were under 0.1 eV, and the rest were 0.12 to 2.3 eV. So a high barrier or a small cross-section here doesn't show that the real capture is slow."}, "known_error": "A random sample, of 69 levels of 25 defects, was repeated in HSE06 in a cell about twice as large, at one k-point. In gaps over 2 eV the levels moved by 0.3% of the gap on average, the relaxation energies by 1.5% of their mean and the barriers by 5% of theirs. In narrower gaps those were 1.3%, 7% and 27%, the last mostly in a few cases. Cross-sections typically moved under twofold, but at worst by over 10⁵ (in Ge). By the later, fuller set of those repeats, about one in nine distances between the minima, and one in seven Huang–Rhys factors, moved by 10% or more. Searching 26 crossings in all coordinates changed their barriers by about 20% of their mean, and lowered 5 by over 0.1 eV. In a small cell, VASP's HSE06 repeated 172 sums of the two relaxation energies to 0.3% of their mean in the wider gaps, and to 0.5% in the narrower. In one more it ended in another electronic state, and was 55% higher. A barrier that rests on an extended curve is rough. Searching 61 defects again, with three times the random moves, found a lower state at 7 of their 183 stable charges (4%).", "definitions": "Q is the mass-weighted distance along the straight line from the higher charge's minimum (x = 0) to the lower's (x = 1). A charge's relaxation energy is its energy at the other's structure above its own minimum. Its phonon energy is from the cell's curvature along Q about that minimum, and its Huang–Rhys factor counts the phonons in its relaxation. A barrier on the curves is the least classical energy at which the two states meet, with the carrier at its band's edge. Tunnelling or a crossing off the line can make a real activation energy far lower, and a repulsive centre's field adds to it. Marcus's is (released − λ)²/4λ, for the mean relaxation energy λ, where the two are within twofold. A capture is inverted if it releases more than the final charge's relaxation energy. Light's energies are vertical ones, between the level and that band's edge. They're given where they lie in the gap and both charges keep the carrier on the defect, and don't show that it glows. A width is at half height, for a Gaussian. It takes one vibration along the line for all those in the cell, and so is narrower than they would give wherever soft and stiff ones both take part. A cross-section is for direct capture by many phonons alone, into one final structure, and is the coefficient over √(3kT/m), with the density-of-states mass. It leaves out capture through excited or hydrogen-like states, other vibrations, Auger capture and light, so a real one can be far larger. The carrier is taken to be in its band, though many oxides trap holes by themselves. A host's atom between the sites, with an empty site beside it, has sometimes just swung aside by about 1 Å, with its bonds whole. A small v is a vacancy.", "notes_with_values_in_HSE06_unless_they_name_another_method": ["Some of these results are doubtful; see the notes after them."], "band_gap_eV": {"HSE06": 0.79, "DD-r²SCAN": 0.7, "HISS": 1.06, "r²SCAN": 0.45}, "level_above_valence_band_eV": {"HSE06": 0.18, "HISS": 0.34}, "distance_between_the_minima_u½Å": {"HSE06": 0.83, "HISS": 3.06}, "longest_move_of_an_atom_Å": {"HSE06": 0.03, "HISS": 0.17}, "states": [{"charge": 0, "net_spin_μB": 1, "structure_in_HSE06": "One Bi lies 0.60 Å from a 4-fold site of Ge, with 6 Ge at 2.75 to 3.32 Å. A 4-fold site of Ge is empty, 1.85 Å from the Bi.", "relaxation_energy_eV": {"HSE06": 0.01, "HISS": 0.11}, "phonon_energy_meV": {"HSE06": 13, "HISS": 10}, "Huang_Rhys_factor": {"HSE06": 1.0, "HISS": 11.0}}, {"charge": -1, "net_spin_μB": 2, "structure_in_HSE06": "One Bi lies 0.59 Å from a 4-fold site of Ge, with 6 Ge at 2.75 to 3.30 Å. A 4-fold site of Ge is empty, 1.86 Å from the Bi.", "relaxation_energy_eV": {"HSE06": 0.02, "HISS": 0.14}, "phonon_energy_meV": {"HSE06": 14, "HISS": 11}, "Huang_Rhys_factor": {"HSE06": 1.1, "HISS": 12.0}}], "electron_capture": {"reaction": "Bi_Ge–v_Ge(0) + e⁻ → Bi_Ge–v_Ge(-1)", "centre": "neutral", "energy_released_eV": {"HSE06": 0.62, "HISS": 0.72}, "barrier_rests_on_an_extended_curve_in": "HSE06 and HISS", "barrier_on_the_curves_eV": {"HSE06": 2.08, "HISS": 0.64}, "Marcus's_barrier_eV": {"HSE06": "over 2.5", "HISS": 0.73}, "emitted_light_eV": {"HSE06": 0.6, "HISS": 0.59}, "its_width_at_0_K_eV": {"HSE06": 0.04, "HISS": 0.09}, "absorbed_light_that_frees_the_carrier_eV": {"HSE06": 0.63, "HISS": 0.83}, "doubts_on_the_cross_section": "In HSE06 the capture releases over three times its relaxation energy, where one vibration gives far too little, and other routes usually take over. The coupling is that of one of several orbitals of nearly the same energy, so the carrier's own may differ.", "direct_multiphonon_cross_section_at_300_K_cm²": {"HSE06": "under 1e-24", "HISS": 1.2e-24}, "in_HSE06": {"coupling_eV_per_u½Å": 0.0023, "coupling_taken_at": "Bi_Ge–v_Ge(-1)", "Sommerfeld_factor_at_300_K": 1.0}}, "hole_capture": {"reaction": "Bi_Ge–v_Ge(-1) + h⁺ → Bi_Ge–v_Ge(0)", "centre": "attractive", "energy_released_eV": {"HSE06": 0.18, "HISS": 0.34}, "barrier_rests_on_an_extended_curve_in": "HISS", "barrier_on_the_curves_eV": {"HSE06": "not found, as too few points count", "HISS": 0.16}, "Marcus's_barrier_eV": {"HSE06": 0.45, "HISS": 0.1}, "emitted_light_eV": {"HSE06": 0.16, "HISS": 0.23}, "its_width_at_0_K_eV": {"HSE06": 0.03, "HISS": 0.07}, "absorbed_light_that_frees_the_carrier_eV": {"HSE06": 0.19, "HISS": 0.48}, "no_cross_section": "No usable electron–phonon coupling was obtained."}, "agreement_between_methods": {"the_level_lies": {"in the gap's lower half": "HSE06 and HISS"}, "the_electron's_capture_is": {"inverted": "HSE06 and HISS"}, "the_hole's_capture_is": {"inverted": "HSE06 and HISS"}, "range_of_λ_among_the_hybrids_as_percent_of_its_mean": 158}, "atoms_in_HSE06": {"orbital_that_takes_the_carrier": "By Löwdin's projections at x = 0.5 and one k-point, which can make like atoms differ, it has 16% on Ge1 (mostly p) and 10% on Ge2 (mostly p), and 28% on the half of the atoms that is furthest from the defect.", "bonds_and_near_distances_that_change_most_Å_from_0_to_-1": ["Ge3–Ge2 3.537 → 3.485", "Ge8–Ge11 2.480 → 2.468", "Ge12–Ge10 2.480 → 2.468", "Ge7–Ge13 2.477 → 2.468", "Ge9–Ge14 2.477 → 2.468", "Ge6–Bi1 2.756 → 2.747", "Ge7–Ge2 2.503 → 2.495"], "shortest_distances_between_a_vacancy's_neighbours_Å": ["Ge–Bi 3.32 → 3.30 (4.00 in the perfect crystal)", "Ge–Bi 3.32 → 3.30 (4.00 in the perfect crystal)", "Ge–Bi 3.32 → 3.30 (4.00 in the perfect crystal)", "Ge–Ge 3.50 → 3.48 (4.00 in the perfect crystal)", "Ge–Ge 3.49 → 3.49 (4.00 in the perfect crystal)", "Ge–Ge 3.54 → 3.48 (4.00 in the perfect crystal)"], "columns": "atom | place at x = 0, in Å from the defect's middle | move to x = 1, in Å | moments at x = 0 and 1, in μB", "nearest_atoms": ["Bi1 | -0.53 -0.53 0.53 | -0.01 -0.01 0.01 | 0.03 0.04", "Ge1 | 1.81 -0.66 -1.81 | -0.02 -0.01 0.02 | 0.06 0.21", "Ge2 | 1.83 1.79 0.68 | -0.03 0.00 -0.01 | 0.14 0.21", "Ge3 | -0.68 1.79 -1.82 | 0.01 0.00 0.03 | 0.14 0.21", "Ge4 | 0.55 -2.32 2.33 | 0.01 0.00 -0.01 | 0.02 0.03", "Ge5 | -2.33 -2.32 -0.55 | 0.01 0.00 -0.01 | 0.02 0.03", "Ge6 | -2.33 0.55 2.33 | 0.01 0.01 -0.01 | 0.01 0.03", "Ge7 | 0.56 3.29 2.23 | 0.01 0.01 0.01 | 0.02 0.05", "Ge8 | 0.55 -2.22 -3.30 | 0.02 -0.01 -0.01 | 0.01 0.05", "Ge9 | -2.23 3.29 -0.56 | 0.00 0.01 -0.01 | 0.02 0.05", "Ge10 | 3.30 -2.22 -0.55 | 0.01 -0.01 -0.02 | 0.02 0.05", "Ge11 | 1.94 -3.68 -4.74 | 0.00 -0.01 -0.01 | 0.01 0.03", "Ge12 | 4.74 -3.68 -1.94 | 0.01 -0.01 0.00 | 0.01 0.03", "Ge13 | 1.94 4.74 3.68 | -0.01 0.01 0.00 | 0.02 0.03", "Ge14 | -3.68 4.74 -1.94 | 0.00 0.01 0.01 | 0.02 0.03"]}, "curves_in_HSE06": {"columns": "x | Q in u½Å | the cell's energy in eV above its own minimum, of Bi_Ge–v_Ge(0) | of Bi_Ge–v_Ge(-1). Brackets mark a point that the curve leaves out, as one charge's electrons are changing their state there or before it, and a dash one that wasn't obtained.", "points": ["-12.87 | -10.70 | 2.598 | (3.279)", "-9.62 | -8.00 | 1.417 | 1.923", "-6.37 | -5.29 | 0.600 | 0.918", "-3.21 | -2.66 | 0.151 | 0.294", "0.00 | 0.00 | 0.000 | 0.016", "0.25 | 0.21 | 0.001 | 0.009", "0.50 | 0.42 | 0.003 | 0.004", "0.75 | 0.62 | 0.008 | 0.001", "1.00 | 0.83 | 0.013 | 0.000", "3.93 | 3.27 | 0.172 | 0.126", "7.53 | 6.26 | (0.679) | 0.600", "10.95 | 9.10 | – | 1.421", "14.30 | 11.88 | – | 2.617"]}, "host_crystal": {"primitive_cell_Å": ["0.0000 2.8289 -2.8289", "-2.8285 -2.8288 0.0000", "0.0000 2.8289 2.8289"], "supercell_matrix": [[3, 6, 3], [3, 0, 3], [3, 0, -3]], "nearest_image_Å": 17, "means_over_directions_in_HSE06": {"optical_permittivity": 15.36, "static_permittivity": 15.4}, "masses_of_one_band_and_valley_in_HSE06": {"electron": {"density_of_states": 0.21, "harmonic_mean": 0.12}, "hole": {"density_of_states": 0.39, "harmonic_mean": 0.077}}}, "notes_on_the_results": {"notes_with_values_in_HSE06_unless_they_name_another_method": ["Bi_Ge–v_Ge(-1) has parallel spins that are shared among several atoms, which a hybrid's single determinant may favour too much.", "In the search for starts Bi_Ge–v_Ge(-1) had another spin within 0.1 eV, so its spin is undecided.", "In HSE06 the carrier's orbital reaches across much of the cell, so its values may depend on the cell's size.", "In DD-r²SCAN and r²SCAN a carrier spread over the cell on relaxing, so there are no values."]}, "run_times": ["HSE06 relaxation and search for lower electronic states in our DFT code, 3 runs (215 atoms): 44 to 63 s each on one H200.", "HSE06 in our DFT code: both charges' relaxations, the points of both curves, and the searches for lower electronic states (215 atoms): 486 s on one H200.", "HSE06 relaxation of the perfect supercell, and band edges in the primitive cell, in our DFT code (216 atoms): 15 s on one H100.", "HSE06 electron–phonon couplings with the band edges in our DFT code (215 atoms): 398 s on one H200.", "DD-r²SCAN in our DFT code: both charges' relaxations, the points of both curves, and the searches for lower electronic states (215 atoms): 700 s on one H200.", "DD-r²SCAN relaxation of the perfect supercell, and band edges in the primitive cell, in our DFT code (216 atoms): 21 s on one H200.", "HISS in our DFT code: both charges' relaxations, the points of both curves, and the searches for lower electronic states (215 atoms): 530 s on one H200.", "HISS relaxation of the perfect supercell, and band edges in the primitive cell, in our DFT code (216 atoms): 36 s on one H200.", "r²SCAN in our DFT code: both charges' relaxations, the points of both curves, and the searches for lower electronic states (215 atoms): 4,501 s on 32 vCPUs (AMD EPYC).", "r²SCAN relaxation of the perfect supercell, and band edges in the primitive cell, in our DFT code (216 atoms): 46 s on 32 vCPUs (AMD EPYC)."]}